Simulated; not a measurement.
{"formula": "Ba2PtCu3Sb4", "space_group": "P-4m2", "property": "optical response and colour of a metal", "method": {"name": "r²SCAN", "program": "dft", "known_error": "In our tests on 21 metals, its reflectance near 633 nm missed the measured one by 4 percentage points in the median, but by 19 to 28 in copper, TiN and AuAl₂, and in an earlier test by 38 in VN."}, "notes": ["The spectrum is that of independent particles, without local fields or spin–orbit coupling. The free electrons' damping isn't calculated, but taken as 0.1 eV. The transitions between bands are smeared by 0.1 eV, and their lifetimes, which would smooth peaks and dips, are left out.", "A reflectance is a flat surface's at normal incidence, and the colour is that of its mirror reflection in daylight. They and ε are means over polarisations. The film is free-standing and has that mean ε, and the sunlight is AM1.5G. The sphere is far smaller than the wavelength, and a value for a range is a mean over photon energy. The dip is the lowest clear local minimum from 390 to 750 nm, and its place is only rough.", "r²SCAN puts the filled d bands of Cu too high, so any transitions from them begin too low, in a true metal by some tenths of an eV.", "The lowest plasmon is taken as the first energy at which ε₁ rises through zero with an ε₂ under 2, or under 5 if that zero is sharp. The strongest peak of energy loss can lie far higher. Over 8 eV ε₁ often grazes zero, so the plasmon can be many eV wide, and another zero could have counted. Its energy hasn't been tested against measurement."], "values": {"unscreened_plasma_energy_of_free_electrons_eV": 4.21, "least_unscreened_plasma_energy_over_polarisations_eV": 2.44, "polarisation_of_plasmon_and_onset": "across c", "lowest_plasmon_eV": 12.35, "interband_onset_eV": null, "reflectance_percent": {"450 nm": 46, "550 nm": 40, "633 nm": 37, "650 nm": 37}, "permittivity_at_633_nm": {"ε1": 3.4, "ε2": 9.2}, "dip_in_reflectance": {"wavelength_nm": 650, "reflectance_percent": 37}, "interband_ε2": {"0.5 eV": 74, "0.75 eV": 47, "1 eV": 20, "1.25 eV": 8.7, "1.5 eV": 6.0, "2 eV": 9.3, "3 eV": 11, "5 eV": 8.0}, "colour_CIELAB": {"L*": 70, "a*": -1, "b*": -7, "C*": 7}, "sunlight_absorbed_by_an_opaque_piece_percent": 45, "daylight_through_a_10_nm_film_percent": 37, "width_of_hyperbolic_range_eV": 0.0, "absorption_of_a_small_sphere_in_water_um2_per_um3": {"400 to 700 nm": 17, "700 to 1350 nm": 10}, "mean_interband_ε2_from_800_to_2500_nm": 27}, "structure": {"cell": {"a": 4.74, "c": 10.61}, "sites": [["Ba", "2g", 0, 0.5, 0.2422], ["Pt", "1a", 0, 0, 0], ["Cu", "1b", 0.5, 0.5, 0], ["Cu", "2g", 0, 0.5, 0.624], ["Sb", "1c", 0.5, 0.5, 0.5], ["Sb", "1d", 0, 0, 0.5], ["Sb", "2g", 0, 0.5, 0.8759]], "relaxed_in": "r²SCAN", "starting_structure": "a calculated one from the Alexandria database"}, "ground_state": {"method": "r²SCAN", "program": "dft", "energy_above_hull_meV_per_atom": 63, "magnetic_order": "none"}, "notes_on_the_results": {"notes": ["The free electrons' plasma energy is 4.21 eV (4.9 across c and 2.4 along c). The plasmon is given for light polarised across c, where the crystal conducts best. That polarisation's ε₁ first rises through zero at 1.86 eV, but with an ε₂ of 8.9 that is too damped to count as a plasmon. The lowest zero that is sharp, or has little loss, is the plasmon at 12.35 eV.", "Up to 8 eV, the mean ε₂ of the transitions between bands has a local peak of 14 at 2.6 eV. For light polarised across c, the ε₂ of the transitions between bands is already over 1 at 0.3 eV, the lowest energy that is looked at, so no onset is given. A clear window, in which it stays under 1 just above the plasmon, is looked for only where the plasmon lies under 5 eV.", "At 633 nm, depending on the polarisation, it reflects 40% across c and 32% along c, a contrast of 8 points.", "Between 0.5 and 5 eV, a small sphere of it in water absorbs with its most prominent peak at 1.67 eV, where its cross-section for each volume is 18 μm² per μm³ and ε is −3.9 + 7.6i for the polarisation that absorbs most. By 5 eV that cross-section has risen further, to 59. The sphere's plasmon needs ε₁ near −3.5 and a small ε₂.", "From 2.58 eV to 5.00 eV, ε₁ is negative for one polarisation and positive for another, and that is the widest of several such stretches. But to count as hyperbolic it has to be larger in size than ε₂ in both, and no such range is 0.05 eV wide. Within that stretch it comes nearest at 3.70 eV, where ε is −1.6 + 8.5i across c and 1.6 + 8.3i along c."]}, "run_times": {"this_property": ["r²SCAN single point with independent-particle optics (10 atoms, 256 k-points, 128-point k-mesh for the optics, 162 bands, k·p interpolation between the k-points): 2.1 min on 4 vCPUs (AMD EPYC)."]}}